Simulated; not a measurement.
{"case": "Bi in place of Ge or Si at the interface of PtSi(110) on Si₀.₅Ge₀.₅(111)", "method": "The results below are calculated by density functional theory, and not measured. Each follows the name of its functional. The learned potential PET-MAD relaxed 364 starting structures. From its lowest and displacements of the best, r²SCAN in our DFT code (PAW, 500 eV, Gaussian smearing of 0.1 eV) relaxed 31 to 0.02 eV/Å on a shifted 3×2 k-mesh, and gave the listed sites' values on 6×4. The slab has a dipole correction. Its two ends are held, at the distance that PET-MAD's relaxation or else the clean cell gave, unless r²SCAN's stress across it was over 0.3 GPa and so reset that. HSE06, also in our DFT code, ran on the whole cell at r²SCAN's structures. Its value is its difference from r²SCAN on 3×2, added to r²SCAN's. Taking that on 2×1 instead moves the energies and shifts that are given by up to 0.08 eV. For 4 of HSE06's sites our DFT code warned that a state with a gap or unpaired electrons might lie lower, which wasn't pursued. Band edges are the bulk crystal's in the same functional, placed in the cell by the potential at its atoms. For the lower density, only each region's lowest site, and any undistorted rival of a distorted one, were relaxed again by r²SCAN in a wider cell, with spin where they had it and values on 3×3. The meshes leave a change of under about 0.03 eV between the densities unresolved. A site has spin only where a moment is given. Nothing has spin–orbit coupling.", "check_against_measurements": "This method failed its check against measurements: r²SCAN missed 14 segregation and partition energies at silicides and germanides by 0.46 eV (root mean square), against 0.28 eV for guessing zero, though nearly all of those rest on one study each and about half weren't at equilibrium. Its shifts at the lowest site missed 22 measured changes in the effective barrier, mostly at unknown densities of dopant, by 0.26 eV, against 0.29 eV for guessing no change, and had the right sign for only 11 of the 15 that were 0.1 eV or more. No measurement tested the segregation energy from the semiconductor's interior, which site is lowest, the barriers themselves, or any value in HSE06 or at the lower density.", "numerical_checks": "In 24 cases at contacts, r²SCAN single points in VASP came within 0.08 eV of our DFT code's for one segregation energy each and any shift, and a finer k-mesh moved those by up to 0.04 eV. A longer search found no lower site for that energy but for a form of Se in Si that only a dense sheet can take. A slab thinner by a fifth moved four dopants' energies at one contact by up to 0.07 eV from the semiconductor's interior and 0.13 eV from the metal's.", "limits": "This is one ordered interface at 0 K, with one dopant atom in each cell. It has no steps, dislocations, vacancies, clusters or second phases, which can dominate a real sample, and nothing tests whether so much of the dopant would dissolve.", "interface": "Calculated figures here are r²SCAN's, unless another method is named. PtSi (MnP type, space group Pnma, with a = 5.61, b = 3.61 and c = 5.95 Å before straining) is laid with its (110) face on Si₀.₅Ge₀.₅(111), and its [0 0 1] direction along the semiconductor's [0 1 −1]. The semiconductor has r²SCAN's own lattice, and the contact is strained to fit it, by −1.0% along that direction and +1.8% across it. This orientation was picked because it fits a small cell, and needn't be the one in which a real film grows. The SiGe is an ordered stand-in for the random alloy, in which every atom has two Si and two Ge neighbours. The Si₀.₅Ge₀.₅ ends in a plane of 3 Ge and 3 Si. The next plane has 3 Si, and the one over it 2 Pt and 1 Si. At the interface, 3 Si lie off the contact's own sites, and are counted with it. The bonds from the semiconductor to the contact, up to 1.2 times the sum of the covalent radii, are 2 Ge–Si of 2.42 to 2.43 Å, 2 Si–Si of 2.32 to 2.33 Å, 1 Si–Pt of 2.40 Å and 1 Ge–Pt of 2.54 Å. The slab has 30 Å of the semiconductor under 16 Å of the contact. The contact's far face is held on the strained crystal's sites, and is bare. Hydrogen closes every bond of the semiconductor's far face. In r²SCAN the Fermi level lies in or close to the valence band, so carriers bend the bands, by 0.10 eV between a depth of 8 Å and where the barrier is read. The learned potential PET-MAD searched over where each crystal ends and how the two lie, with single atoms of Pt and Si added or removed, and r²SCAN relaxed 10 of its lowest structures. The lowest of those was taken. Short anneals with that potential then found no lower arrangement of the same atoms. The search may have missed a lower structure, and kept only abrupt ones, so any mixing or further reaction of the two crystals is left out. The structure wasn't compared with a measured one.", "definitions": "The segregation energy is that of the cell with Bi on the lowest site found at the interface, less that with it on the lowest found in one side's interior, both in place of Ge or Si. It is negative where the dopant prefers the interface, which reaches from about 4.7 Å under the boundary to 3.7 Å over it. The boundary is the height at which Si₀.₅Ge₀.₅, below, meets PtSi. The energies in sites count from that lowest site at the interface. Every cell is neutral and has one dopant, so in an interior too the dopants form a sheet. Its carriers can pass to the other side, 1 to 2 nm away, so that reference isn't a bulk crystal's at a set Fermi level. The shift is the doped cell's barrier for electrons less the clean cell's, from the electrostatic potential at the deep atoms of each side, so that it includes any band bending in the first 1 to 2 nm. The barrier for holes changes by as much the other way. A barrier lies between the Fermi level and a band edge of bulk Si₀.₅Ge₀.₅, and is negative where the Fermi level is in that band. Bi was also tried in place of Pt or as an interstitial, with DFT only where the potential put that near the lowest. Sites that replace different atoms are compared at the chemical potentials that the crystals Si, Ge and PtSi set.", "warnings": ["Some of these results are doubtful; see the notes after them."], "dopant_density_in_1e14_per_cm2": 1.25, "segregation_energy_eV": {"from the interior of Si₀.₅Ge₀.₅": {"r2SCAN": -1.08, "HSE06": -1.15}, "from the interior of PtSi": {"r2SCAN": -2.02, "HSE06": -2.15}}, "electron_barrier_shift_eV": {"r2SCAN": -0.06, "HSE06": -0.2}, "lowest_site_at_the_interface": {"relaxed_in": "r2SCAN", "place": "the first atomic layer of Si₀.₅Ge₀.₅", "sort": "in place of Ge", "height_over_the_boundary_A": -1.0, "neighbours": "2 Si at 2.63 to 2.64 Å, 1 Ge at 2.71 Å and 1 Pt at 2.75 Å", "replaces_atom": 124}, "partition_energy_eV": {"inside PtSi less inside Si₀.₅Ge₀.₅": {"r2SCAN": 0.94, "HSE06": 1.0}}, "barriers_eV": {"r2SCAN": {"clean": {"for electrons": 0.67, "for holes": -0.08}, "doped": {"for electrons": 0.61, "for holes": -0.02}}, "HSE06": {"clean": {"for electrons": 0.99, "for holes": -0.07}, "doped": {"for electrons": 0.79, "for holes": 0.13}}}, "at_a_lower_density_in_r2SCAN": {"dopant_density_in_1e14_per_cm2": 0.63, "segregation_energy_eV": {"from the interior of Si₀.₅Ge₀.₅": -0.89, "from the interior of PtSi": -2.11}, "electron_barrier_shift_eV": -0.01, "neighbours_at_the_interface": "2 Si at 2.63 to 2.64 Å, 1 Ge at 2.71 Å and 1 Pt at 2.74 Å"}, "sites": [{"relaxed_in": "r2SCAN", "place": "the interior of Si₀.₅Ge₀.₅", "sort": "in place of Si", "height_over_the_boundary_A": -14.7, "neighbours": "2 Si at 2.65 Å and 2 Ge at 2.68 Å", "replaces_atom": 51, "counts_as_the_interface": false, "energy_eV": {"r2SCAN": 1.12}, "raises_the_upper_ends_levels_against_the_lowers_by_eV": {"r2SCAN": 0.75}}, {"relaxed_in": "r2SCAN", "place": "the interior of Si₀.₅Ge₀.₅", "sort": "in place of Ge", "height_over_the_boundary_A": -14.0, "neighbours": "2 Si at 2.65 Å and 2 Ge at 2.68 to 2.69 Å", "replaces_atom": 72, "counts_as_the_interface": false, "energy_eV": {"r2SCAN": 1.08, "HSE06": 1.15}, "raises_the_upper_ends_levels_against_the_lowers_by_eV": {"r2SCAN": 0.72}}, {"relaxed_in": "r2SCAN", "place": "the sixth atomic layer of Si₀.₅Ge₀.₅", "sort": "in place of Si", "height_over_the_boundary_A": -8.3, "neighbours": "2 Si at 2.65 to 2.66 Å and 2 Ge at 2.67 to 2.68 Å", "replaces_atom": 59, "counts_as_the_interface": false, "energy_eV": {"r2SCAN": 0.82}, "raises_the_upper_ends_levels_against_the_lowers_by_eV": {"r2SCAN": 0.7}}, {"relaxed_in": "r2SCAN", "place": "the third atomic layer of Si₀.₅Ge₀.₅", "sort": "in place of Si", "height_over_the_boundary_A": -4.1, "neighbours": "2 Si at 2.67 to 2.71 Å and 2 Ge at 2.69 Å", "replaces_atom": 106, "counts_as_the_interface": true, "energy_eV": {"r2SCAN": 0.36, "HSE06": 0.34}, "electron_barrier_shift_eV": {"r2SCAN": -0.46, "HSE06": -0.65}}, {"relaxed_in": "r2SCAN", "place": "the second atomic layer of Si₀.₅Ge₀.₅", "sort": "in place of Ge", "height_over_the_boundary_A": -1.8, "neighbours": "2 Si at 2.64 to 2.69 Å and 2 Ge at 2.70 to 2.74 Å", "replaces_atom": 125, "counts_as_the_interface": true, "energy_eV": {"r2SCAN": 0.1}, "electron_barrier_shift_eV": {"r2SCAN": -0.15}}, {"relaxed_in": "r2SCAN", "place": "the second atomic layer of Si₀.₅Ge₀.₅", "sort": "in place of Si", "height_over_the_boundary_A": -1.8, "neighbours": "2 Si at 2.68 to 2.69 Å and 2 Ge at 2.69 to 2.70 Å", "replaces_atom": 107, "counts_as_the_interface": true, "energy_eV": {"r2SCAN": 0.07, "HSE06": 0.05}, "electron_barrier_shift_eV": {"r2SCAN": -0.16, "HSE06": -0.3}}, {"relaxed_in": "r2SCAN", "place": "the first atomic layer of Si₀.₅Ge₀.₅", "sort": "in place of Ge", "height_over_the_boundary_A": -1.0, "neighbours": "2 Si at 2.63 to 2.64 Å, 1 Ge at 2.71 Å and 1 Pt at 2.75 Å", "replaces_atom": 124, "counts_as_the_interface": true, "energy_eV": {"r2SCAN": 0.0, "HSE06": 0.0}, "electron_barrier_shift_eV": {"r2SCAN": -0.06, "HSE06": -0.2}}, {"relaxed_in": "r2SCAN", "place": "the first atomic layer of Si₀.₅Ge₀.₅", "sort": "in place of Si", "height_over_the_boundary_A": -0.9, "neighbours": "1 Si at 2.66 Å, 2 Ge at 2.68 to 2.71 Å and 1 Pt at 2.72 Å", "replaces_atom": 110, "counts_as_the_interface": true, "energy_eV": {"r2SCAN": 0.07}, "electron_barrier_shift_eV": {"r2SCAN": -0.11}}, {"relaxed_in": "r2SCAN", "place": "the interior of PtSi", "sort": "in place of Si", "height_over_the_boundary_A": 8.0, "neighbours": "6 Pt at 2.70 to 2.83 Å", "replaces_atom": 158, "counts_as_the_interface": false, "energy_eV": {"r2SCAN": 2.07}}, {"relaxed_in": "r2SCAN", "place": "the interior of PtSi", "sort": "in place of Si", "height_over_the_boundary_A": 9.9, "neighbours": "6 Pt at 2.67 to 2.87 Å", "replaces_atom": 164, "counts_as_the_interface": false, "energy_eV": {"r2SCAN": 2.02, "HSE06": 2.15}}], "change_in_an_electrons_potential_energy": {"about": "In r²SCAN, with the dopant on that lowest site: the median over the other atoms in slices of 4 Å, against the deep atoms of Si₀.₅Ge₀.₅.", "height_over_the_boundary_A": [-30, -26, -22, -18, -14, -10, -6, -2, 2, 6, 10, 14, 16], "eV": [0.0, 0.0, 0.0, -0.01, -0.02, -0.04, -0.09, -0.09, 0.05, 0.06, 0.06, 0.06, 0.06]}, "structures": {"about": "Cartesian positions in Å, both relaxed in r²SCAN. The doped one has the lowest site at the interface, and began from PET-MAD's relaxed structure. Atoms count from 1.", "cell": [[0.0, 6.7959, 0.0], [-11.7709, 0.0, 0.0], [0.0, 0.0, 61.7475]], "boundary_z": 38.76, "held_atoms": [1, 2, 3, 4, 13, 14, 15, 16, 25, 26, 27, 28, 37, 38, 39, 40, 41, 42, 176, 177, 178, 179, 180, 181, 182, 206, 207, 208, 209, 210, 211, 212], "clean": ["Si -7.854 4.576 8.062", "Ge -5.893 3.409 8.769", "Ge -5.893 1.084 8.037", "Si -7.854 6.786 8.863", "Si -7.854 0.024 11.219", "Ge -5.892 5.671 11.993", "Ge -5.892 3.356 11.210", "Si -7.854 2.242 12.037", "Si -7.854 2.278 14.404", "Ge -5.892 1.140 15.196", "Ge -5.892 5.618 14.432", "Si -7.854 4.494 15.240", "Si -3.931 4.576 8.062", "Ge -1.969 3.409 8.769", "Ge -1.969 1.083 8.037", "Si -3.931 6.786 8.863", "Si -3.931 0.023 11.219", "Ge -1.969 5.671 11.993", "Ge -1.969 3.355 11.210", "Si -3.930 2.242 12.037", "Si -3.930 2.278 14.404", "Ge -1.968 1.140 15.195", "Ge -1.968 5.618 14.432", "Si -3.930 4.493 15.240", "Si -0.007 4.576 8.062", "Ge -9.816 3.409 8.769", "Ge -9.816 1.084 8.037", "Si -0.007 6.786 8.863", "Si -0.007 0.023 11.219", "Ge -9.816 5.671 11.993", "Ge -9.816 3.356 11.210", "Si -0.007 2.242 12.037", "Si -0.007 2.278 14.404", "Ge -9.816 1.140 15.196", "Ge -9.816 5.619 14.432", "Si -0.007 4.494 15.240", "H -7.854 4.641 6.569", "H -5.893 1.019 6.500", "H -3.931 4.641 6.569", "H -1.969 1.018 6.500", "H -0.007 4.641 6.569", "H -9.816 1.019 6.500", "Si -7.854 4.532 17.609", "Ge -5.892 3.398 18.405", "Ge -5.892 1.085 17.635", "Si -7.854 6.752 18.439", "Si -7.854 -0.005 20.809", "Ge -5.891 5.659 21.606", "Ge -5.892 3.343 20.844", "Si -7.854 2.213 21.645", "Si -7.854 2.254 24.016", "Ge -5.893 1.121 24.814", "Ge -5.891 5.604 24.044", "Si -7.854 4.477 24.842", "Si -7.853 4.523 27.211", "Ge -5.899 3.386 28.009", "Ge -5.894 1.068 27.252", "Si -7.849 6.736 28.068", "Si -7.845 -0.014 30.446", "Ge -5.898 5.631 31.263", "Ge -5.906 3.335 30.444", "Si -7.850 2.208 31.285", "Si -3.930 4.532 17.609", "Ge -1.968 3.398 18.405", "Ge -1.968 1.084 17.634", "Si -3.930 6.751 18.438", "Si -3.929 -0.006 20.808", "Ge -1.968 5.657 21.607", "Ge -1.968 3.342 20.843", "Si -3.930 2.211 21.644", "Si -3.929 2.250 24.014", "Ge -1.968 1.116 24.816", "Ge -1.967 5.600 24.045", "Si -3.930 4.470 24.843", "Si -3.931 4.507 27.212", "Ge -1.967 3.374 28.006", "Ge -1.969 1.056 27.255", "Si -3.938 6.723 28.051", "Si -3.944 6.757 30.421", "Ge -1.980 5.621 31.206", "Ge -1.966 3.311 30.440", "Si -3.949 2.193 31.212", "Si -0.006 4.532 17.608", "Ge -9.816 3.399 18.405", "Ge -9.816 1.085 17.635", "Si -0.007 6.751 18.438", "Si -0.007 -0.006 20.808", "Ge -9.816 5.660 21.607", "Ge -9.816 3.343 20.844", "Si -0.006 2.211 21.646", "Si -0.006 2.249 24.017", "Ge -9.814 1.121 24.821", "Ge -9.816 5.605 24.045", "Si -0.004 4.470 24.844", "Si -0.003 4.507 27.214", "Ge -9.806 3.387 28.016", "Ge -9.813 1.067 27.263", "Si -0.004 6.722 28.055", "Si -0.003 6.757 30.427", "Ge -9.801 5.650 31.246", "Ge -9.798 3.339 30.454", "Si -11.755 2.190 31.221", "Si -7.850 2.257 33.671", "Ge -5.890 1.097 34.445", "Ge -5.905 5.563 33.723", "Si -7.873 4.464 34.576", "Si -7.914 4.539 36.992", "Ge -5.956 3.350 37.745", "Ge -5.921 1.030 36.895", "Si -7.843 6.758 37.891", "Si -3.959 2.225 33.565", "Ge -1.970 1.114 34.252", "Ge -1.990 5.553 33.642", "Si -3.939 4.395 34.492", "Si -3.932 4.398 36.889", "Ge -1.902 3.322 37.628", "Ge -1.961 1.072 36.637", "Si -3.877 6.669 37.469", "Si -11.741 2.234 33.576", "Ge -9.799 1.128 34.488", "Ge -9.799 5.607 33.693", "Si -0.001 4.449 34.399", "Si -0.008 4.486 36.742", "Ge -9.905 3.436 37.810", "Ge -9.781 1.110 36.959", "Si -0.038 6.722 37.483", "Pt -7.755 0.448 40.244", "Pt -10.556 3.574 40.267", "Si -6.250 2.445 39.964", "Si -9.883 1.358 40.743", "Si -0.754 0.326 39.660", "Pt -11.280 6.346 41.619", "Pt -8.204 2.859 41.761", "Pt -7.699 5.222 43.199", "Pt -10.613 1.952 43.205", "Si -7.028 1.000 42.718", "Si -9.966 6.095 43.669", "Si -0.170 3.830 42.171", "Si -9.011 5.330 40.990", "Si -8.962 3.426 44.146", "Si -1.027 2.683 39.804", "Si -4.226 1.508 40.842", "Si -3.055 6.623 39.643", "Pt -5.420 6.186 41.921", "Pt -2.454 2.870 41.784", "Pt -1.792 5.309 43.193", "Pt -4.739 1.972 43.246", "Si -1.153 0.999 42.650", "Si -4.054 6.104 43.799", "Si -5.930 3.814 42.037", "Si -3.398 5.009 41.252", "Si -3.075 3.454 44.205", "Pt -11.274 4.296 44.752", "Pt -8.361 0.800 44.724", "Pt -7.684 3.235 46.229", "Pt -10.638 6.717 46.215", "Si -7.031 5.805 45.659", "Si -9.972 4.111 46.779", "Si -0.159 1.723 45.207", "Pt -11.282 2.304 47.784", "Pt -8.352 5.669 47.686", "Pt -7.688 1.251 49.242", "Pt -10.631 4.773 49.236", "Si -7.029 3.868 48.692", "Si -9.972 2.131 49.801", "Si -0.178 6.551 48.251", "Si -9.008 1.433 47.203", "Pt -11.297 0.341 50.817", "Pt -8.349 3.678 50.706", "Pt -7.732 6.082 52.184", "Pt -10.649 2.753 52.195", "Si -7.046 1.884 51.743", "Si -10.035 0.145 52.968", "Si -0.156 4.613 51.324", "Si -9.042 6.282 50.208", "Pt -11.305 5.133 53.736", "Pt -8.362 1.652 53.694", "Pt -7.699 4.046 55.206", "Pt -10.642 0.730 55.248", "Si -7.050 6.643 54.684", "Si -0.183 2.535 54.258", "Si -9.011 4.249 53.172", "Pt -5.366 4.285 44.810", "Pt -2.452 0.822 44.763", "Pt -1.763 3.233 46.230", "Pt -4.768 6.756 46.216", "Si -1.122 5.810 45.688", "Si -4.068 4.094 46.810", "Si -6.085 1.747 45.236", "Pt -5.401 2.305 47.809", "Pt -2.479 5.678 47.696", "Pt -1.798 1.253 49.238", "Pt -4.749 4.767 49.237", "Si -1.133 3.873 48.690", "Si -4.081 2.125 49.811", "Si -6.065 6.549 48.261", "Si -3.110 1.440 47.202", "Pt -5.411 0.345 50.816", "Pt -2.456 3.672 50.703", "Pt -1.849 6.078 52.180", "Pt -4.766 2.759 52.197", "Si -1.157 1.880 51.747", "Si -4.148 0.144 52.966", "Si -6.045 4.616 51.324", "Si -3.156 6.281 50.203", "Pt -5.419 5.133 53.736", "Pt -2.477 1.652 53.694", "Pt -1.814 4.046 55.206", "Pt -4.756 0.730 55.248", "Si -1.165 6.643 54.684", "Si -6.068 2.535 54.258", "Si -3.125 4.249 53.172"], "doped": ["Si -7.854 4.576 7.921", "Ge -5.893 3.409 8.628", "Ge -5.892 1.084 7.896", "Si -7.854 6.786 8.722", "Si -7.847 0.027 11.079", "Ge -5.885 5.675 11.853", "Ge -5.885 3.359 11.070", "Si -7.846 2.246 11.897", "Si -7.841 2.284 14.264", "Ge -5.878 1.147 15.056", "Ge -5.878 5.625 14.292", "Si -7.839 4.501 15.100", "Si -3.931 4.576 7.921", "Ge -1.969 3.409 8.627", "Ge -1.969 1.083 7.896", "Si -3.931 6.786 8.722", "Si -3.924 0.027 11.079", "Ge -1.961 5.674 11.852", "Ge -1.962 3.359 11.069", "Si -3.923 2.246 11.896", "Si -3.917 2.284 14.264", "Ge -1.954 1.147 15.055", "Ge -1.955 5.625 14.291", "Si -3.916 4.501 15.100", "Si -0.007 4.576 7.921", "Ge -9.816 3.409 8.628", "Ge -9.816 1.084 7.896", "Si -0.007 6.786 8.721", "Si 0.000 0.027 11.078", "Ge -9.809 5.675 11.853", "Ge -9.809 3.359 11.070", "Si 0.001 2.246 11.896", "Si 0.007 2.284 14.264", "Ge -9.802 1.147 15.056", "Ge -9.802 5.625 14.292", "Si 0.008 4.501 15.099", "H -7.854 4.641 6.427", "H -5.893 1.019 6.359", "H -3.931 4.641 6.427", "H -1.969 1.018 6.359", "H -0.007 4.641 6.427", "H -9.816 1.019 6.359", "Si -7.834 4.542 17.469", "Ge -5.871 3.408 18.266", "Ge -5.871 1.094 17.496", "Si -7.832 6.762 18.300", "Si -7.827 0.008 20.670", "Ge -5.864 5.671 21.468", "Ge -5.865 3.355 20.705", "Si -7.827 2.227 21.506", "Si -7.822 2.270 23.877", "Ge -5.859 1.138 24.674", "Ge -5.857 5.619 23.906", "Si -7.819 4.493 24.707", "Si -7.813 4.539 27.077", "Ge -5.858 3.404 27.874", "Ge -5.855 1.087 27.112", "Si -7.807 6.754 27.932", "Si -7.797 0.005 30.311", "Ge -5.839 5.657 31.115", "Ge -5.856 3.355 30.310", "Si -7.799 2.227 31.156", "Si -3.910 4.541 17.469", "Ge -1.947 3.408 18.265", "Ge -1.948 1.094 17.495", "Si -3.908 6.761 18.299", "Si -3.902 0.006 20.669", "Ge -1.940 5.670 21.469", "Ge -1.940 3.354 20.704", "Si -3.902 2.225 21.505", "Si -3.896 2.265 23.876", "Ge -1.933 1.132 24.676", "Ge -1.933 5.615 23.908", "Si -3.896 4.485 24.706", "Si -3.891 4.526 27.076", "Ge -1.926 3.392 27.872", "Ge -1.926 1.075 27.115", "Si -3.895 6.745 27.905", "Si -3.895 6.787 30.272", "Ge -1.939 5.648 31.063", "Ge -1.920 3.332 30.308", "Si -3.900 2.215 31.085", "Si 0.013 4.542 17.468", "Ge -9.795 3.409 18.265", "Ge -9.795 1.094 17.496", "Si 0.015 6.761 18.299", "Si 0.020 0.007 20.669", "Ge -9.788 5.672 21.469", "Ge -9.789 3.356 20.704", "Si 0.022 2.225 21.507", "Si 0.029 2.265 23.878", "Ge -9.779 1.136 24.682", "Ge -9.782 5.619 23.907", "Si 0.031 4.485 24.709", "Si 0.038 4.525 27.080", "Ge -9.765 3.402 27.880", "Ge -9.772 1.082 27.124", "Si 0.038 6.740 27.920", "Si 0.044 6.776 30.293", "Ge -9.752 5.661 31.104", "Ge -9.751 3.350 30.319", "Si -11.710 2.209 31.093", "Si -7.782 2.274 33.546", "Ge -5.826 1.119 34.336", "Ge -5.825 5.598 33.569", "Si -7.783 4.498 34.414", "Si -7.641 4.646 36.808", "Ge -5.830 3.354 37.693", "Ge -5.842 1.069 36.790", "Si -7.733 6.794 37.833", "Si -3.905 2.252 33.442", "Ge -1.926 1.136 34.151", "Ge -1.953 5.586 33.496", "Si -3.881 4.417 34.379", "Si -3.863 4.429 36.785", "Ge -1.878 3.337 37.575", "Ge -1.928 1.112 36.541", "Si -3.818 6.689 37.397", "Si -11.702 2.250 33.452", "Ge -9.745 1.139 34.327", "Ge -9.741 5.617 33.551", "Si 0.033 4.478 34.241", "Si -0.108 4.566 36.567", "Bi -9.806 3.459 37.748", "Ge -9.710 0.927 36.775", "Si -0.034 6.749 37.413", "Pt -7.772 0.495 40.179", "Pt -10.618 3.648 40.371", "Si -6.227 2.445 39.923", "Si -9.913 1.386 40.754", "Si -0.729 0.350 39.609", "Pt -11.291 6.393 41.590", "Pt -8.245 2.840 41.782", "Pt -7.707 5.206 43.193", "Pt -10.647 1.875 43.310", "Si -7.053 0.974 42.701", "Si -9.975 6.097 43.648", "Si -0.197 3.752 42.253", "Si -9.019 5.388 41.030", "Si -8.977 3.398 44.138", "Si -1.035 2.711 39.790", "Si -4.223 1.467 40.813", "Si -3.021 6.619 39.587", "Pt -5.431 6.168 41.904", "Pt -2.474 2.859 41.755", "Pt -1.811 5.308 43.157", "Pt -4.757 1.955 43.225", "Si -1.190 0.988 42.647", "Si -4.071 6.101 43.781", "Si -5.956 3.794 41.997", "Si -3.404 5.013 41.205", "Si -3.100 3.447 44.178", "Pt -11.288 4.314 44.705", "Pt -8.366 0.771 44.741", "Pt -7.691 3.237 46.204", "Pt -10.646 6.683 46.258", "Si -7.037 5.791 45.678", "Si -9.981 4.118 46.755", "Si -0.202 1.684 45.268", "Pt -11.295 2.321 47.756", "Pt -8.358 5.645 47.710", "Pt -7.695 1.259 49.221", "Pt -10.635 4.750 49.262", "Si -7.032 3.855 48.697", "Si -9.980 2.137 49.786", "Si -0.186 6.532 48.275", "Si -9.016 1.434 47.191", "Pt -11.303 0.347 50.798", "Pt -8.350 3.667 50.715", "Pt -7.736 6.085 52.181", "Pt -10.650 2.745 52.201", "Si -7.049 1.879 51.744", "Si -10.039 0.150 52.963", "Si -0.161 4.607 51.336", "Si -9.045 6.285 50.204", "Pt -11.305 5.133 53.736", "Pt -8.362 1.652 53.694", "Pt -7.699 4.046 55.206", "Pt -10.642 0.730 55.248", "Si -7.050 6.643 54.684", "Si -0.183 2.535 54.258", "Si -9.011 4.249 53.172", "Pt -5.382 4.282 44.782", "Pt -2.480 0.808 44.771", "Pt -1.780 3.253 46.205", "Pt -4.778 6.737 46.232", "Si -1.137 5.802 45.683", "Si -4.087 4.105 46.792", "Si -6.093 1.729 45.225", "Pt -5.407 2.311 47.786", "Pt -2.485 5.664 47.705", "Pt -1.806 1.258 49.218", "Pt -4.754 4.758 49.248", "Si -1.140 3.869 48.694", "Si -4.091 2.130 49.799", "Si -6.074 6.539 48.271", "Si -3.124 1.447 47.191", "Pt -5.418 0.350 50.805", "Pt -2.460 3.663 50.708", "Pt -1.852 6.080 52.172", "Pt -4.769 2.755 52.197", "Si -1.158 1.877 51.745", "Si -4.151 0.146 52.964", "Si -6.050 4.614 51.331", "Si -3.162 6.284 50.198", "Pt -5.419 5.133 53.736", "Pt -2.477 1.652 53.694", "Pt -1.814 4.046 55.206", "Pt -4.756 0.730 55.248", "Si -1.165 6.643 54.684", "Si -6.068 2.535 54.258", "Si -3.125 4.249 53.172"]}, "notes_on_the_results": {"warnings": ["In r²SCAN the Fermi level of the clean and doped cells lies at or past a band edge of Si₀.₅Ge₀.₅. Carriers then limit the shift, which depends on the method's gap and the slab's thickness.", "In HSE06 the Fermi level of the clean cell lies at or past a band edge of Si₀.₅Ge₀.₅. Carriers then limit the shift, which depends on the method's gap and the slab's thickness.", "In r²SCAN a site about halfway to the interior of Si₀.₅Ge₀.₅ differs from the like site there by −0.26 eV, so that reference depends on its depth or its neighbours.", "In r²SCAN the segregation energy from Si₀.₅Ge₀.₅ changes by +0.19 eV at the lower density, so the main value isn't a lone dopant's."]}, "run_times": ["r²SCAN relaxation in our DFT code, 32 runs (212 to 213 atoms): 339 to 759 s each on 16 vCPUs (AMD EPYC).", "search of the dopant's sites with the learned potential PET-MAD (212 atoms): 952 s on 16 vCPUs (Intel Xeon).", "r²SCAN single point in our DFT code, 18 runs (2 to 212 atoms): 5 to 663 s each on 16 vCPUs (AMD EPYC).", "r²SCAN single point in our DFT code, 12 runs (212 atoms): 325 to 625 s each on 32 vCPUs (AMD EPYC).", "run in our DFT code that needed a larger machine (212 atoms): 547 s on 16 vCPUs (AMD EPYC).", "HSE06 single point in our DFT code, 6 runs (212 atoms): 315 to 753 s each on 60 vCPUs (AMD EPYC, Intel Xeon).", "run in our DFT code that needed a larger machine, 3 runs (212 atoms): 477 to 877 s each on 60 vCPUs (Intel Xeon).", "HSE06 single point in our DFT code, 2 runs (2 atoms): 6 to 7 s each on 16 vCPUs (AMD EPYC).", "HSE06 single point in our DFT code, 6 runs (212 atoms): 141 to 300 s each on 32 vCPUs (AMD EPYC).", "r²SCAN relaxation in our DFT code, 2 runs (424 atoms): 527 to 1,166 s each on 32 vCPUs (AMD EPYC).", "r²SCAN single point in our DFT code, 4 runs (424 atoms): 284 to 788 s each on 60 vCPUs (AMD EPYC, Intel Xeon).", "run in our DFT code that needed a larger machine, 2 runs (424 atoms): 955 to 1,071 s each on 32 vCPUs (AMD EPYC).", "r²SCAN relaxation in our DFT code, 2 runs (424 atoms): 763 to 777 s each on 60 vCPUs (Intel Xeon).", "r²SCAN band edges of a bulk crystal in our DFT code, 2 runs (4 atoms): 8 to 9 s each on 16 vCPUs (AMD EPYC).", "HSE06 band edges of a bulk crystal in our DFT code (4 atoms): 20 s on 16 vCPUs (AMD EPYC)."]}